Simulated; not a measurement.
{"formula": "Li5WO5", "space_group": "C2/m", "property": "a calculation that gave no result", "of": {"calculation": "magnetocrystalline anisotropy", "settings": {"functional": "r2SCAN", "self-consistent": false}}, "method": {"name": "magnetocrystalline anisotropy, for the crystal as relaxed in r²SCAN+U (U = 3 eV on W)", "program": "dft"}, "notes": ["The remaining notes are on the crystal's structure and ground state.", "The gap in r²SCAN+U may be too narrow, but a U on Mo or W can also open a gap in a crystal that is really a metal.", "The magnetic orders were compared without spin–orbit coupling, which is strong on W, and can change which is lowest.", "r²SCAN+U can choose the wrong magnetic order, or give one to a crystal that really has none.", "A U can give moments to a compound with one d electron that really has none, as it does the metal SrVO₃, and VO₂, whose ions really pair."], "caution": "The crystal's structure or ground state is in some doubt; see the notes after the results.", "structure": {"cell": {"a": 9.721, "b": 3.995, "c": 5.792, "beta": 110.72}, "sites": [["Li", "2a", 0, 0, 0], ["Li", "4i", 0.2863, 0, 0.1621], ["Li", "4i", 0.3139, 0, 0.6345], ["W", "2c", 0, 0, 0.5], ["O", "2d", 0, 0.5, 0.5], ["O", "4i", 0.1454, 0, 0.3215], ["O", "4i", 0.1567, 0, 0.8132]], "relaxed_in": "r²SCAN+U (U = 3 eV on W)", "starting_structure": "a calculated one, made by putting other elements into a structure from the Materials Project or the Crystallography Open Database and relaxing it with the learned potential PET-OMat"}, "ground_state": {"method": "r²SCAN+U", "program": "dft", "energy_above_hull_meV_per_atom": 43, "magnetic_order": "antiferromagnetic"}, "notes_on_the_results": {"notes": ["The anisotropy is not settled, since r²SCAN loses the gap that the crystal has in its ground state; and since the spins' response to spin–orbit coupling could not be solved in second variation. The finest k-mesh has 210 points, with a smearing of 0.1 eV.", "The remaining notes are on the crystal's structure and ground state.", "The lowest calculated mixture of competing phases rests on the fitted energy of W, with which that metal's compounds are usually off by 0.1 eV for each of its atoms, and seldom by over 0.3. Alloys and other metal-rich compounds of W are left out in r²SCAN+U, and one of them might lower the mixture.", "Against the structure on which the magnetic orders were first compared, the lowest one's relaxation strains the crystal by up to 2.0% and shifts atoms by up to 0.06 Å."]}, "run_times": {"this_calculation": ["r²SCAN single point with force-theorem magnetic anisotropy, stopped by an error (22 atoms, 60 k-points, spin-polarised): 45 s on 16 vCPUs (Intel Xeon).", "r²SCAN single point, 2 runs (22 atoms, spin-polarised): 16 s (60 k-points) and 36 s (210 k-points) on 16 vCPUs (Intel Xeon).", "pymatgen, Ewald sums of magnetic dipoles: 1 s on 4 vCPUs (AMD EPYC).", "Together these used 26 vCPU-minutes."]}}